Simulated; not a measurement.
{"formula": "CuAl2", "space_group": "I4/mcm", "property": "electric field gradients and quadrupole couplings", "method": {"name": "r²SCAN", "program": "dft", "known_error": "In our tests on 74 crystals, 83 quadrupole couplings of various elements lay typically 10% from the measured ones, and within 25% four times in five, though small ones can be far off."}, "notes": ["The gradients are for atoms at rest. Vzz is the tensor's principal value of largest size. A coupling is the size of eQVzz/h, for the isotope's tabulated quadrupole moment Q (Stone, IAEA, INDC(NDS)-0833, 2021).", "The remaining notes are on the crystal's structure and ground state.", "A real form can lie above another if it is made at high pressure or temperature. DFT can also misrank two forms, as r²SCAN puts rutile above anatase, and hcp Co above bcc."], "caution": "Some of these results are doubtful; see the notes after them.", "structure": {"cell": {"a": 5.997, "c": 4.805}, "sites": [["Cu", "4a", 0, 0, 0.25], ["Al", "8h", 0.1593, 0.6593, 0]], "relaxed_in": "r²SCAN", "starting_structure": "a measured one from the Crystallography Open Database"}, "values": {"sites": {"Cu": {"Vzz_1e21_V_per_m2": -3.05, "asymmetry": 0.0, "Vzz_axis": "along c (towards a neighbouring Cu)", "isotope": "63Cu", "quadrupole_coupling_size_MHz": 16.2, "highest_NQR_line_MHz": 8.11}, "Al": {"Vzz_1e21_V_per_m2": -0.84, "asymmetry": 0.2, "isotope": "27Al", "quadrupole_coupling_size_MHz": 2.98, "highest_NQR_line_MHz": 0.887}}}, "measured": ["The measured asymmetry of the field gradient of its Al atoms is 0.413, at room temperature, by nuclear magnetic resonance, on a polycrystal (Torgeson and Barnes, The Journal of Chemical Physics, 1975)."], "ground_state": {"method": "r²SCAN", "program": "dft", "energy_above_hull_meV_per_atom": 52, "magnetic_order": "none"}, "notes_on_the_results": {"notes": ["By Löwdin's projections, Cu's d orbitals hold 9.69 electrons, and dxy + dx²−y² − (dxz + dyz)/2 − dz² is −0.02, with z along the axis of Vzz. These counts move charge from anions to cations, so they compare only between sites with like neighbours, and to about 0.03 electron. A positive imbalance makes Vzz more positive, but uneven p orbitals, which aren't counted, often outweigh it.", "At Al, a coarser mesh of k-points may change the gradient by up to a quarter, or by 0.04 × 10²¹ V/m² where it is small.", "The remaining notes are on the crystal's structure and ground state.", "The crystal lies 52 meV per atom above another structure of this formula, one from the Materials Project in space group Fm-3m."]}, "run_times": {"this_property": ["r²SCAN single point with electric field gradients (6 atoms, 17×17×17 k-mesh): 14 s on 16 vCPUs (Intel Xeon).", "r²SCAN single point with electric field gradients (6 atoms, 13×13×13 k-mesh): 5 s on 4 vCPUs (AMD EPYC).", "r²SCAN single point (6 atoms, 11×11×11 k-mesh): 7 s on 4 vCPUs (AMD EPYC).", "Together these used 4.5 vCPU-minutes."]}}